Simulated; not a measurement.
{"formula": "PtSi", "space_group": "Pnma", "property": "dilute substitutional solute", "of": {"solute": "Ag"}, "method": {"name": "r²SCAN supercell, relaxed in a fixed cell and corrected for its strain", "program": "dft", "known_error": "In pure non-magnetic metals, plain r²SCAN missed 22 measured heats of solution by 0.13 eV on average and up to 0.5, 32 changes of volume by 0.6 Å³ and up to 3.8, with transition metals' the worst, and 18 bindings with a vacancy by 0.07 eV and up to 0.2, and all three heats at saturation were 0.3 to 0.7 eV too high; no compound was checked."}, "notes": ["One atom of Ag took the place of one of Si or Pt in a supercell of 64 atoms that repeats every 10.9 Å, and the atoms were relaxed in the fixed cell. Each of two unlike sites was calculated.", "No site between the atoms was calculated. Each relaxation kept its starting symmetry, so a lower form with less would have been missed. Zero-point motion and the entropy of vibrations are left out.", "The values leave out spin–orbit coupling."], "structure": {"cell": {"a": 5.616, "b": 3.61, "c": 5.95}, "sites": [["Pt", "4c", 0.0069, 0.25, 0.1938], ["Si", "4c", 0.3223, 0.25, 0.9176]], "relaxed_in": "r²SCAN", "starting_structure": "a measured one from the Crystallography Open Database"}, "values": {"replaces": "Si", "heat_of_solution_from_its_element_eV": 0.08, "chemical_potential_of_the_replaced_atom_for_that_heat_from_its_element_eV": -0.44, "heat_of_solution_at_saturation_eV": 0.08, "change_of_volume_Å3_per_solute_atom": 2.9}, "ground_state": {"method": "r²SCAN", "program": "dft", "energy_above_hull_meV_per_atom": 0, "magnetic_order": "none"}, "notes_on_the_results": {"notes": ["Its heat of solution on Si is 0.08 eV, counted from fcc Ag (space group Fm-3m). That is for the growth of the host that favours the solute most, with a chemical potential, counted from the element at 0 K, of −0.44 eV for Si, in equilibrium with solid Pt₆Si₅ from the Materials Project. It would be 1.12 eV on Pt, in the growth that favours each. None of the compounds of Ag that were calculated would form first in that growth, so the heat at saturation is the same. The higher that is, the less dissolves.", "Relaxing moves the nearest atoms: 6 Pt by 0.10 to 0.27 Å outwards; 2 Si by 0.10 Å inwards on average. By the cell's stress and the host's bulk modulus, each atom of Ag would swell the crystal by 2.9 Å³, or 19% of a mean atom's volume. The Ag has next to no moment."]}, "run_times": {"this_property": ["Choice of a supercell: 3 s on 16 vCPUs (Intel Xeon).", "r²SCAN single point, 3 runs (8 atoms, 1,152 k-points): 19 to 21 s each on 4 vCPUs (AMD EPYC), summing to 59 s.", "r²SCAN single point, 4 runs (64 atoms): from 51 s (16 k-points, spin-polarised) to 2.6 min (144 k-points) on 16 vCPUs (AMD EPYC), summing to 6.8 min.", "r²SCAN relaxation in a fixed cell, 4 runs (64 atoms, 16 k-points): from 36 s (5 steps) to 40 s (4 steps) on 16 vCPUs (AMD EPYC), summing to 2.5 min.", "Together these used 2.6 vCPU-hours.", "Its runs, timed or not, include those on the perfect crystal, but not any shared ones behind its elements' energies and its competing phases."]}}